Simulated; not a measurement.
{"formula": "Y3Bi2S", "space_group": "P-3m1", "property": "electric field gradients and quadrupole couplings", "method": {"name": "r²SCAN+rVV10", "program": "dft", "known_error": "In our tests on 74 crystals, 83 quadrupole couplings of various elements lay typically 10% from the measured ones, and within 25% four times in five, though small ones can be far off."}, "notes": ["The gradients are for atoms at rest. Vzz is the tensor's principal value of largest size. A coupling is the size of eQVzz/h, for the isotope's tabulated quadrupole moment Q (Stone, IAEA, INDC(NDS)-0833, 2021, and for Bi arXiv:2503.19488). A site's number counts its element's sites in the structure's order. The gradients are calculated with harder PAW data than usual, which can change the gradients at elements other than Bi by about a tenth.", "Spin–orbit coupling is left out, which can move the gradients at and beside Bi. In our tests it moved some heavy elements' by next to nothing, and Bi's in Bi₂Se₃ by over half."], "caution": "Some of these results are doubtful; see the notes after them.", "structure": {"cell": {"a": 4.258, "c": 10.495}, "sites": [["Y", "1a", 0, 0, 0], ["Y", "2d", "1/3", "2/3", 0.359], ["Bi", "2d", "1/3", "2/3", 0.8207], ["S", "1b", 0, 0, 0.5]], "relaxed_in": "r²SCAN+rVV10", "starting_structure": "a calculated one from the Open Quantum Materials Database"}, "values": {"sites": {"Y1": {"Vzz_1e21_V_per_m2": 0.02}, "Y2": {"Vzz_1e21_V_per_m2": 0.92, "asymmetry": 0.0}, "Bi": {"Vzz_1e21_V_per_m2": 4.27, "asymmetry": 0.0, "Vzz_axis": "along c", "isotope": "209Bi", "quadrupole_coupling_size_MHz": 43.6, "highest_NQR_line_MHz": 7.26}, "S": {"Vzz_1e21_V_per_m2": -2.85, "asymmetry": 0.0, "isotope": "33S", "quadrupole_coupling_size_MHz": 4.78, "highest_NQR_line_MHz": 2.39}}}, "ground_state": {"method": "r²SCAN+rVV10", "program": "dft", "energy_above_hull_meV_per_atom": 68, "magnetic_order": "none"}, "notes_on_the_results": {"notes": ["At Bi, a coarser mesh of k-points changes the gradient by 5%.", "By Löwdin's projections, Bi's p orbital along the axis of Vzz holds 1.32 electrons, and the two across it 1.31 each on average. These counts move charge from anions to cations, so they compare only between sites with like neighbours, and to about 0.03 electron. In our tests an imbalance of under 0.2 electron followed the gradient poorly.", "At Y1, Y2 and S, a coarser mesh of k-points may change the gradient by up to a quarter, or by 0.04 × 10²¹ V/m² where it is small.", "At Y1 the asymmetry comes out as 0.00. Only Vzz is given as a value, and it shows only that the gradient is near zero, since in a metal so small a one may be mostly the k-mesh's noise."]}, "run_times": {"this_property": ["r²SCAN+rVV10 single point with electric field gradients, 2 runs (6 atoms, 800 eV cutoff): 14 s (1,125 k-points) and 29 s (2,888 k-points) on 16 vCPUs (AMD EPYC).", "r²SCAN+rVV10 single point (6 atoms, 576 k-points): 16 s on 4 vCPUs (AMD EPYC).", "Together these used 13 vCPU-minutes."]}}